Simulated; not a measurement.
{"formula": "Y4Zn5Si6", "space_group": "Cmc2_1", "property": "Bader charges", "method": {"name": "r²SCAN, with Bader's analysis of the density", "program": "our DFT code", "known_error": "In our tests on over 100 crystals, our DFT code's and VASP's mean charges of an element differed by 0.01 e in the median, and by about 0.3 e at most, in perchlorates, where our DFT code's match a calculation with all the electrons."}, "notes": ["Sites are numbered by element in the order of the structure's list, and are given only where an element's atoms differ by 0.05 e or more.", "A Bader charge is not an oxidation state: in a salt it's usually smaller, and in an alloy it also counts how the atoms share the space.", "Our own script averages the atoms' charges, and gives any maximum of the density on a bond between two like atoms of a non-metal or metalloid to those atoms.", "Electrons between the atoms, as in an electride, count as an atom's unless the density has a maximum there."], "structure": {"cell": {"a": 4.161, "b": 18.22, "c": 15.143}, "sites": [["Y", "4a", 0, 0.0177, 0], ["Y", "4a", 0, 0.032, 0.2617], ["Y", "4a", 0, 0.1691, 0.8046], ["Y", "4a", 0, 0.1762, 0.445], ["Zn", "4a", 0, 0.1499, 0.1267], ["Zn", "4a", 0, 0.2997, 0.1248], ["Zn", "4a", 0, 0.3448, 0.7732], ["Zn", "4a", 0, 0.3508, 0.4783], ["Zn", "4a", 0, 0.4346, 0.183], ["Si", "4a", 0, 0.1142, 0.6196], ["Si", "4a", 0, 0.2197, 0.9901], ["Si", "4a", 0, 0.2244, 0.2619], ["Si", "4a", 0, 0.4319, 0.6292], ["Si", "4a", 0, 0.4334, 0.9008], ["Si", "4a", 0, 0.4424, 0.3544]], "relaxed_in": "r²SCAN", "starting_structure": "a calculated one from the Alexandria database"}, "values": {"mean_charges_e": {"Y": 1.65, "Zn": 0.03, "Si": -1.13}, "charges_of_unlike_sites_e": {"Y1": 1.66, "Y2": 1.62, "Y3": 1.67, "Y4": 1.66, "Zn1": 0.07, "Zn2": 0.19, "Zn3": -0.05, "Zn4": 0.01, "Zn5": -0.04, "Si1": -1.11, "Si2": -1.02, "Si3": -1.05, "Si4": -1.08, "Si5": -1.26, "Si6": -1.26}, "mean_basin_volumes_Å3": {"Y": 15.6, "Zn": 15.8, "Si": 24.3}}, "ground_state": {"method": "r²SCAN", "program": "our DFT code", "energy_above_hull_meV_per_atom": 41, "magnetic_order": "none"}, "run_times": {"this_property": ["Our DFT code, r²SCAN single point with Bader charges (30 atoms, 180 k-points): 43 s on 16 vCPUs (AMD EPYC)."]}}